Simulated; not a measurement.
{"formula": "Co3(C4O4)2(OH)2", "space_group": "C2/m", "property": "lattice thermal conductivity", "of": {"temperature_K": 300}, "method": {"name": "harmonic phonons by finite displacements in r²SCAN", "program": "The DFT code for the forces and phonopy 4.13 for the interpolation, with our own scripts for the force constants and sums"}, "notes": ["Wavevectors q are in the reciprocal axes of the conventional cell. After ≡ comes the shortest equivalent one.", "The remaining notes are on the crystal's structure and ground state.", "r²SCAN can choose the wrong magnetic order, or give one to a crystal that really has none."], "caution": "Some of these results are doubtful; see the notes after them.", "structure": {"cell": {"a": 9.583, "b": 12.597, "c": 5.425, "beta": 90.31}, "sites": [["Co", "2a", 0, 0, 0], ["Co", "4h", 0, 0.1232, 0.5], ["H", "4i", 0.2022, 0, 0.3413], ["C", "8j", 0.1914, 0.2428, 0.1611], ["C", "8j", 0.195, 0.1884, 0.9217], ["O", "4i", 0.1022, 0, 0.3265], ["O", "8j", 0.1212, 0.2375, 0.3527], ["O", "8j", 0.1284, 0.1127, 0.8239]], "relaxed_in": "r²SCAN", "starting_structure": "a measured one from the Crystallography Open Database"}, "values": {"conductivity_W_per_m_K": null}, "ground_state": {"method": "r²SCAN", "program": "dft", "energy_above_hull_meV_per_atom": 296, "magnetic_order": "ferromagnetic", "kind_of_order_is_decided_in_this_method": false}, "notes_on_the_results": {"notes": ["No conductivity was calculated, since the Boltzmann equation needs every phonon to be real.", "Harmonic force constants are symmetric, but those from this crystal's frozen waves depart from that by up to 1.3 eV/Å², where under 0.01 is usual. So the waves' forces are unsound, perhaps because the electrons didn't keep one state as the atoms moved, and they don't show whether the crystal would distort. None of the spectrum's numbers counts as a value.", "There are imaginary modes at 6 of the 6 wavevectors that were calculated. The lowest calculated mode is 332i cm⁻¹ at the zone-boundary point q = (1, 0, 0) ≡ (0, 1, 0). It has 68% of its kinetic energy on O and 26% on C. O moves furthest.", "The remaining notes are on the crystal's structure and ground state.", "The magnetic order is undecided, since the lowest states are too close to rank with confidence.", "The gap depends on the order: in r²SCAN and on the same k-points, another state, with opposed spins and no net moment, has a gap that is 0.11 eV wider.", "Without a U, the gap in r²SCAN of a compound with moments on an open d shell can be several times too narrow."], "on_the_method": {"known_error": "This calculation's forces are unsound, so the errors that the method had in our tests don't apply to it."}}, "run_times": {"this_property": ["r²SCAN single point, 171 runs (spin-polarised): from 23 s (23 atoms, 96 k-points) to 6.2 min (46 atoms, 48 k-points) on 16 vCPUs (AMD EPYC), summing to 7.8 h.", "PBEsol+U single point, 4 runs (23 atoms, spin-polarised): from 11 s (16 k-points, light settings) to 21 s (30 k-points) on 4 vCPUs (AMD EPYC), summing to 60 s.", "PBEsol+U single point (23 atoms, 120 k-points, spin-polarised): 14 s on 16 vCPUs (AMD EPYC).", "PBEsol+U search for the lowest filling of the orbitals, 2 runs (23 atoms, 8 k-points, spin-polarised, light settings): 10 to 88 s each on 4 vCPUs (AMD EPYC).", "PBEsol+U relaxation (23 atoms, 30 k-points, spin-polarised, 7 steps): 15 s on 16 vCPUs (AMD EPYC).", "PBEsol+U single point with band energies, 2 runs (23 atoms, 120 k-points, spin-polarised): 18 s (bands at 30 k-points) and 22 s (bands at 80 k-points) on 16 vCPUs (AMD EPYC).", "PBEsol+U DFPT permittivity and Born charges with their ground state (23 atoms, 54 k-points, 96-point k-mesh for the field's response in a reduced basis, spin-polarised): 4.3 min on 16 vCPUs (AMD EPYC).", "phonopy, phonon spectrum and thermal properties from given force constants (23 atoms): 8 s on 4 vCPUs (AMD EPYC).", "phonopy, phonon density of states from given force constants (23 atoms): 3 s on 4 vCPUs (AMD EPYC).", "Together these used 127 vCPU-hours."]}}